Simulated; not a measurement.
{"formula": "YBiSe3", "space_group": "P2_1/m", "property": "point defect", "of": {"defect": "Sn on Bi's site"}, "method": {"name": "DD-RSH-CAM supercell at one k-point, with the atoms held where r²SCAN+rVV10 left them after a search in PBEsol, and corrected for its size", "program": "VASP 6.6.1, with our DFT code for the band gap and the permittivities, and pydefect 0.10.1 for the correction", "known_error": "Seventeen donors' levels were 0.19 eV from measured ones on average, but the six deeper than 0.1 eV were 0.4 off and the worst 1.7."}, "notes": ["Charges from +1 to −1 were calculated, in a supercell of 50 atoms whose images lie 10.9 Å apart. There, at one mean-value k-point, away from Γ, VASP relaxed nine defect structures with PBEsol, and then, with r²SCAN+rVV10, the best at each charge that the defect held. A relaxation stops, often at its first step in the second functional, once it is predicted to gain under 4 meV more in the first or 8 meV in the second, and that gain is counted. One that runs out of steps may have up to 50 meV left. The size correction (after Kumagai and Oba) uses a static permittivity of 12 to 38 by axis.", "VASP then ran DD-RSH-CAM on four of the defect's structures and on the perfect cell, with the atoms held. Those are the states that were stable in r²SCAN or might become so, and the hybrid hasn't tested any other charge. The valence-band top is the perfect cell's highest level, moved by r²SCAN's step from its k-point to the true top, and the gap of 2.1 eV is DD-RSH-CAM's by our DFT code. These values leave out spin–orbit coupling, which narrows the ground state's gap by 0.78 eV. DD-RSH-CAM's share of exact exchange falls from 100% at short range to 12% at long range, which is the inverse of the crystal's electronic permittivity, and is half way between at 0.4 Å.", "Only the nearest neighbours are listed, so longer bonds may be left out.", "The remaining notes are on the crystal's structure and ground state.", "Without spin–orbit coupling, the gap in r²SCAN+rVV10 of a compound of Pb, Bi or Po can be far wider than the real one, as it is in PbTe and Bi₂Te₃.", "With spin–orbit coupling a gap in r²SCAN+rVV10 is usually too narrow, so it needn't be nearer the real one than the gap without."], "caution": "Some of these results are doubtful; see the notes after them.", "values": {"host_band_gap_eV": 2.05, "stable_charges": [1, 0, -1], "transition_levels": [{"charges": "+1/0", "above_valence_band_eV": 0.95, "below_conduction_band_eV": 1.1}, {"charges": "0/-1", "above_valence_band_eV": 0.98, "below_conduction_band_eV": 1.08}]}, "structure": {"cell": {"a": 7.117, "b": 4.118, "c": 10.389, "beta": 100.81}, "sites": [["Y", "2e", 0.235, 0.25, 0.4784], ["Bi", "2e", 0.3505, 0.25, 0.8555], ["Se", "2e", 0.5559, 0.25, 0.3531], ["Se", "2e", 0.748, 0.25, -0.0154], ["Se", "2e", 0.9761, 0.25, 0.6638]], "relaxed_in": "r²SCAN+rVV10", "starting_structure": "a calculated one from the Alexandria database"}, "ground_state": {"method": "r²SCAN+rVV10", "program": "our DFT code", "energy_above_hull_meV_per_atom": 36, "magnetic_order": "none"}, "notes_on_the_results": {"notes": ["As the Fermi level rises through the gap, the defect's charge goes from +1 to 0, then −1. (+1/0) lies 0.95 eV above the valence-band top and 1.10 eV below the conduction-band bottom. (0/−1) lies 0.98 eV above the valence-band top and 1.08 eV below the conduction-band bottom.", "Counting from the valence-band top, the study from r²SCAN+rVV10's energies, in HSE06's gap of 1.9 eV, has (+1/0) unsettled at 0.64 eV; (0/−1) at 0.91 eV. That puts (0/−1) 1.00 eV below HSE06's conduction-band bottom. That study's energy at a charge of 0 isn't plain r²SCAN's, whose self-interaction tends to spread a carrier. The trapped hole's energy is taken from its orbital, as calculated in the same structure without that carrier.", "At a charge of −1, it has 6 Se at 2.85 to 3.22 Å, where Bi had 6 Se at 2.82 to 3.15 Å. At a charge of 0, with one unpaired electron and 45% of the atoms' spin on one Sn and one Se, it has 6 Se at 2.73 to 3.15 Å, where Bi had 6 Se at 2.82 to 3.15 Å. At a charge of +1, it has 6 Se at 2.67 to 2.91 Å, where Bi had 6 Se at 2.82 to 3.15 Å.", "With self-interaction taken out, the study in r²SCAN traps a hole 0.91 eV from the valence-band top, at a charge of 0. Methods can differ by half an eV or more on such a carrier, even on one structure.", "The charge 0 is stable by only 0.02 eV, which is within this method's error, so it may not be stable at all."]}, "run_times": {"this_property": ["Our DFT code, r²SCAN DFPT permittivity and Born charges with their ground state (10 atoms, 48 k-points, further k-points of its own for the field's response): 46 s on 16 vCPUs (AMD EPYC).", "Our DFT code, RPA@r²SCAN dielectric matrix at one q-point with its ground state (10 atoms, 2 k-points, 1,248 empty bands, 150 eV screening cutoff): 42 s on 16 vCPUs (Intel Xeon).", "Our DFT code, DD-RSH-CAM single point (10 atoms, 36 k-points): 1.7 min on 16 vCPUs (Intel Xeon).", "Our DFT code, DD-RSH-CAM's screened stand-in single point with band energies (10 atoms, 36 k-points, bands at 5 k-points): 1.9 min on 16 vCPUs (AMD EPYC).", "Our DFT code, r²SCAN single point, 2 runs (10 atoms): 10 s (36 k-points) and 18 s (144 k-points) on 4 vCPUs (AMD EPYC).", "Our DFT code, r²SCAN single point with band energies (10 atoms, 36 k-points, bands at 89 k-points): 8 s on 16 vCPUs (AMD EPYC).", "Our DFT code, r²SCAN single point with band energies, 2 runs (10 atoms, 36 k-points): 14 s (bands at 19 k-points) and 16 s (bands at 41 k-points) on 4 vCPUs (AMD EPYC).", "Our DFT code, HSE06 single point with band energies (10 atoms, 36 k-points, bands at 5 k-points): 2.4 min on 16 vCPUs (AMD EPYC).", "Our DFT code, r²SCAN single point with band energies (10 atoms, 72 k-points, bands at 4 k-points): 16 s on 4 vCPUs (AMD EPYC).", "Our DFT code, r²SCAN DFPT Γ-point phonons, permittivity and Born charges with their ground state (10 atoms, 48 k-points, further k-points of its own for the field's response): 1.7 min on 16 vCPUs (AMD EPYC).", "pydefect, finite-size charge corrections, 17 runs: 2 to 4 s each on 4 vCPUs, summing to 54 s.", "Its runs, timed or not, include those on the perfect crystal, and the semilocal search for the defect's structures."]}}